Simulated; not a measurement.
{"formula": "CuGaGeS4", "space_group": "I-4", "property": "elastic stiffness", "method": {"name": "r²SCAN, from the stresses under strains of about 1% with the atoms relaxed, at 0 K", "program": "dft", "known_error": "In our tests of r²SCAN on semiconductors and insulators without moments, the bulk modulus was typically 6% from the measured one (167 crystals), and the shear modulus 4%, mostly too high (57)."}, "notes": ["The constants are the independent ones, in Voigt's notation, with x along a and y in the plane of a and b.", "The first three moduli are a polycrystal's, as Hill's means of Reuss's and Voigt's bounds, and they give the sound speeds and the Debye temperature. The hydrostatic bulk modulus is a single crystal's, in the limit of zero pressure. The minimum conductivity is Cahill's estimate of what vibrations alone would carry in the same solid fully disordered, at high temperature, and isn't the crystal's.", "An elastically stable crystal can still have unstable vibrations.", "The remaining notes are on the crystal's structure and ground state.", "r²SCAN puts Cu's and Ag's filled d levels too high, so such a compound's gap is typically 0.6 to 1.1 eV too narrow, and can close."], "structure": {"cell": {"a": 5.246, "c": 10.254}, "sites": [["Cu", "2a", 0, 0, 0], ["Ga", "2c", 0, 0.5, 0.25], ["Ge", "2b", 0, 0, 0.5], ["S", "8g", 0.2367, 0.2533, 0.6278]], "relaxed_in": "r²SCAN", "starting_structure": "a calculated one, made by putting other elements into a structure from the Materials Project or the Crystallography Open Database and relaxing it with the learned potential PET-OMat"}, "values": {"bulk_modulus_GPa": 52.5, "shear_modulus_GPa": 33.6, "young_modulus_GPa": 83.0, "poisson_ratio": 0.24, "elastically_stable": true, "elastic_constants_GPa": {"C11": 78.9, "C12": 35.7, "C13": 39.6, "C33": 85.1, "C44": 44.5, "C66": 47.8, "C16": 0.9}, "density_g_per_cm3": 3.93, "hydrostatic_bulk_modulus_GPa": 52.4, "bulk_modulus_bounds_GPa": [52.4, 52.5], "shear_modulus_bounds_GPa": [31.3, 35.9], "universal_anisotropy_index": 0.74, "bulk_over_shear_modulus": 1.56, "young_moduli_along_x_y_z_GPa": [55.5, 55.5, 57.7], "linear_compressibilities_along_x_y_z_per_TPa": [6.88, 6.88, 5.35], "longitudinal_sound_speed_km_per_s": 4.97, "transverse_sound_speed_km_per_s": 2.92, "mean_sound_speed_km_per_s": 3.24, "debye_temperature_K": 354, "minimum_lattice_thermal_conductivity_W_per_m_K": 0.81}, "measured": ["Measured on CuGaGeS4 (tetragonal): density 3.83 g/cm³ (directly measured).", "Measured on CuGaGeS4 (tetragonal): density 3.83 g/cm³ (directly measured density)."], "ground_state": {"method": "r²SCAN", "program": "dft", "energy_above_hull_meV_per_atom": 2, "magnetic_order": "none"}, "run_times": {"this_property": ["r²SCAN relaxation in a fixed cell for the elastic constants, 5 runs (7 atoms, 128 k-points): from 14 s (1 step) to 52 s (5 steps) on 4 vCPUs, summing to 2.2 min."]}}